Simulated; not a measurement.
{"property": "adsorption energy", "adsorbate": "In(NMe2)3", "adsorbate_name": "tris(dimethylamido)indium", "adsorbate_formula": "C6H18InN3", "surface": "bare β-Ga₂O₃(010)", "series": ["Adsorption of compounds of In on bare β-Ga₂O₃(010), changing the ligands", "Adsorption of In(NMe2)3 on bare oxides, changing the oxide"], "definition": "The energy of the slab with one adsorbate, less those of the relaxed clean slab and the free adsorbate, so that a negative one means binding. It has no zero-point, thermal or spin–orbit term.", "method": "Plane-wave PAW DFT, with a dipole correction and Gaussian smearing of 0.01 eV, extrapolated to none. r²SCAN+rVV10 relaxed the slabs at a cutoff of 570 eV with the Γ point. rev-vdW-DF2, RPBE-D3, HSE06-D3 and ωB97M-V are self-consistent single points on those structures, at 510 eV (570 for ωB97M-V). D3 is the dftd3 library's, with zero damping for RPBE and Becke–Johnson damping for HSE06. The free adsorbate is in a box, at Γ, relaxed from a conformer that the learned potential OrbMol chose. The DFT code's cutoffs are the middle of a smooth edge, and its single points have its search for lower electronic states. The slab's runs have no spin, and that with the adsorbate was tested for a magnetic state.", "slab": "The slab was cut from the bulk crystal, with 6 planes, of which the lowest 2 are held. Its back is bare and relaxed. Its cell has 48 Ga and 72 O, and one adsorbate on one side, which is 0.73 per nm².", "search": "The learned potential PET-MAD with D3 and another learned potential proposed poses from 240 starts and 48 further moves. DFT took a few steps in 10 trials, and went on to relax 1. The search was for the whole molecule, and didn't look for its reactions, whose products may lie much lower. Starts were put in contact, so a barrier may lie between the gas and a structure here.", "known_errors": "Against 25 measured energies of small molecules on bare MgO, TiO₂ and ZnO, r²SCAN+rVV10 passed our check. It missed them by 0.12 eV on average (20% of their mean), always binding too strongly, and changes between like cases by 0.08 eV (23%). The other methods' errors in the energies were 9% in rev-vdW-DF2, 17% in RPBE-D3, 24% in HSE06-D3 and 19% in ωB97M-V. None of those adsorbates had In, so this case counts as unchecked. In 76 adsorptions of molecules on silicon and, less often, its oxide and nitride, mostly weak ones, the mean differences from our values corrected to CCSD(T) were 8% (0.05 eV) for r²SCAN+rVV10, 10% for rev-vdW-DF2, 12% for ωB97M-V, 15% for RPBE-D3 and 17% for HSE06-D3. In 70 random cases, two searches that were at least as thorough as this one differed by over 0.05 eV in five (by up to 1.2 eV, or about 50%), and in a sixth only one of them found a minimum with the molecule whole. So a lower structure is missed in a few per cent or more. In 25 cases, 1.3 to 2 times the area moved the energy by 0.02 eV on average (1%), and 0.19 at most. In 27 cases on nine crystalline faces, a slab half as thick again moved it by 0.01 eV on average (1%) and 0.08 at most, but on rutile TiO₂(110) the thickness moved it by up to 0.3 eV (12%).", "notes": ["The energies count from a single molecule, but its vapour can be largely dimers or larger clusters, from which it would bind less strongly.", "The energies here count from a higher, metastable form."], "adsorption_energy_eV": {"r²SCAN+rVV10": -6.06, "rev-vdW-DF2": -5.23, "RPBE-D3": -4.74, "HSE06-D3": -5.87, "ωB97M-V": -6.03}, "agreement": "The 5 functionals agree on the sign. They span 1.32 eV, or 22% of r²SCAN+rVV10's value.", "log10_of_the_desorption_rate_per_s": {"about": "Only an estimate, which takes the binding energy for the barrier. Its prefactor of 1e16 per second is assumed, and could be off by two or three powers of ten. Each 0.1 eV of error in the energy is about another, and r²SCAN+rVV10 mostly binds too strongly, so the true rate is probably higher, and may lie outside the range. A reaction may come first.", "150 °C": {"r²SCAN+rVV10": -56, "range_over_the_functionals": [-56, -40]}, "300 °C": {"r²SCAN+rVV10": -37, "range_over_the_functionals": [-37, -26]}}, "in_r²SCAN+rVV10": {"geometry": {"about": "A bond here is a distance within 0.4 Å of the sum of two covalent radii, or 0.3 Å with H.", "binding": "Its In is bonded to 2 O of the surface; 3 of its N are each bonded to 1 Ga of the surface. Within the slab 1 Ga–O bond formed.", "bonds_to_the_surface": {"adsorbate In (which had bonds to 3 N) to surface O (which had bonds to 2 Ga)": {"ang": [2.08], "bond_index_ICOBI": [0.49]}, "adsorbate N (which had bonds to 2 C and 1 In) to surface Ga (which had bonds to 3 O)": {"ang": [1.98, 2.03], "bond_index_ICOBI": [0.6, 0.53]}, "adsorbate In (which had bonds to 3 N) to surface O (which had bonds to 3 Ga)": {"ang": [2.25], "bond_index_ICOBI": [0.29]}, "adsorbate N (which had bonds to 2 C and 1 In) to surface Ga (which had bonds to 4 O)": {"ang": [2.11], "bond_index_ICOBI": [0.48]}}, "height_of_its_lowest_In_over_the_outermost_O_ang": 1.53, "its_most_changed_bonds_free_and_adsorbed_ang": {"In–N": [[2.036, 2.401], [2.036, 2.199], [2.035, 2.182]], "C–N": [[1.445, 1.483], [1.446, 1.483], [1.446, 1.481], [1.446, 1.48]], "C–H": [[1.103, 1.092], [1.092, 1.083], [1.103, 1.094], [1.102, 1.095]]}, "largest_move_in_the_slab_but_for_H_ang": {"Ga": 0.51}, "shortest_distance_to_its_periodic_images_ang": 4.81}, "parts_of_the_energy_eV": {"straining_the_slab": 1.99, "straining_the_adsorbate": 1.82, "between_its_periodic_images_without_the_slab": -0.01, "joining_the_two_in_those_shapes": -9.86}, "rVV10's_term_within_the_whole_eV": -0.94, "bader_charges_e": {"net_on_the_adsorbate's_atoms": 0.36, "at_its_closest_bonds_before_and_after": {"surface O (which had bonds to 2 Ga)": [-1.24, -1.32], "surface Ga (which had bonds to 3 O)": [1.85, 1.88], "adsorbate In (which had bonds to 3 N)": [1.54, 1.71], "surface O (which had bonds to 3 Ga)": [-1.25, -1.32]}}, "dipole_of_the_free_adsorbate_debye": 0.94, "shift_of_the_vacuum_level_on_adsorption_eV": -1.7, "structure": {"about": "In Å, from the slab's nearest atom, with z along the outward normal.", "cell_ang": [[11.595, 0.0, 0.0], [-2.913, 11.854, 0.0], [0.0, 0.0, 32.0]], "adsorbate": ["In 2.65 0.52 1.51", "C -0.16 -1.37 2.56", "N 0.39 -0.16 1.94", "C -0.19 1.02 2.62", "H 0.18 -1.48 3.60", "H -1.26 -1.30 2.59", "H 0.11 -2.25 1.98", "H 0.17 1.95 2.16", "H 0.11 1.03 3.67", "H -1.28 1.02 2.57", "C 2.68 3.56 2.48", "N 3.52 2.52 1.85", "C 4.81 2.45 2.57", "H 2.51 3.32 3.54", "H 3.20 4.52 2.41", "H 1.74 3.67 1.95", "H 4.67 2.23 3.63", "H 5.32 3.42 2.48", "H 5.46 1.69 2.13", "C 5.02 -1.39 1.97", "N 3.56 -1.45 1.73", "C 3.00 -2.34 2.78", "H 5.21 -1.09 3.00", "H 5.48 -2.36 1.77", "H 5.51 -0.66 1.32", "H 3.56 -3.27 2.79", "H 3.09 -1.88 3.77", "H 1.96 -2.57 2.56"], "nearest_atoms_of_the_slab": ["Ga 0.00 0.00 0.00", "Ga 3.05 -2.37 -0.01", "O 1.56 0.94 -0.21", "Ga 4.11 2.95 -0.13", "O 4.17 0.90 -0.11", "O 1.50 4.77 -0.04", "Ga 5.86 0.56 -0.68", "O 1.42 -3.07 0.14", "O 4.46 -3.54 -0.10", "O 7.10 -3.22 0.00", "O -1.50 1.04 -0.08", "O 4.40 4.71 0.02", "O -1.32 -3.54 0.07", "O 7.46 0.72 0.00", "O 5.69 -1.10 -1.58", "Ga 2.78 0.65 -1.63", "Ga -1.43 2.86 -0.43", "O 2.97 -1.27 -1.52", "Ga 5.92 -3.06 -1.44", "O 7.28 4.75 0.04", "Ga 0.31 -3.11 -1.31", "Ga 1.41 3.74 -1.53", "O -0.06 -1.18 -1.42", "O 2.97 2.68 -1.66", "O 5.66 2.54 -1.47", "Ga -2.87 -2.77 -0.42", "Ga 1.41 6.51 -0.46", "O -1.43 4.58 0.03"]}}, "orbital_levels_from_the_vacuum_eV": {"about": "A thin slab's edges differ from a thick crystal's, and may be those of either face. An empty level within 1.2 eV of the vacuum is left out.", "r²SCAN+rVV10": {"clean_slab_over_the_whole_zone": {"highest_filled": -6.41, "lowest_empty": -4.49}, "free_adsorbate": {"highest_filled": -4.65, "lowest_empty": -1.72}, "with_the_adsorbate_on_the_mesh": {"highest_filled": -4.72, "lowest_empty": -2.77, "shares_of_those_on_the_adsorbate": [0.0, 0.11]}}, "HSE06": {"clean_slab_over_the_whole_zone": {"highest_filled": -7.19, "lowest_empty": -4.08}, "free_adsorbate": {"highest_filled": -5.3, "lowest_empty": -1.51}, "with_the_adsorbate_on_the_mesh": {"highest_filled": -5.5, "lowest_empty": -2.37, "shares_of_those_on_the_adsorbate": [0.0, 0.13]}}}, "runs_below": "They are those on the slab with its adsorbate, and any that ran out of memory. The references' had like inputs, and are left out with their warnings. The first steps were stopped after six on purpose, which the DFT code can call a failure.", "run_times": ["run in the DFT code that needed more memory, 3 runs: 40 to 603 s each on 8 vCPUs (AMD EPYC, Intel Xeon).", "relaxations with a learned potential, and not DFT (148 atoms): 54 s on one shared H100.", "search for poses with the learned potential PET-MAD-S 1.6.0 and D3 (148 atoms): 1,657 s on 16 vCPUs (Intel Xeon).", "r²SCAN+rVV10 first steps from several poses in the DFT code, 3 runs (148 atoms): 324 to 1,190 s each on 8 vCPUs (AMD EPYC, Intel Xeon).", "r²SCAN+rVV10 relaxation (148 atoms): 257 s on 8 vCPUs (Intel Xeon).", "r²SCAN+rVV10 single point (148 atoms): 157 s on 16 vCPUs (AMD EPYC).", "rev-vdW-DF2 and RPBE single points (148 atoms): 75 s on 8 vCPUs (AMD EPYC).", "HSE06 single point (148 atoms): 466 s on 8 vCPUs (AMD EPYC).", "ωB97M-V single point (148 atoms): 1,701 s on 16 vCPUs (Intel Xeon)."]}